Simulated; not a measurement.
{"formula": "Cs3InP2", "space_group": "P-1", "property": "band gap", "method": {"name": "HSE06, without phonons or spin–orbit coupling, but for the values that name the coupling", "program": "dft", "known_error": "In our tests on 150 semiconductors to which it gave 1 to 4 eV, HSE06 missed the measured gap by 0.3 eV on average, and was up to about 1 eV too narrow in ionic ones."}, "notes": ["Coordinates of k are in the reciprocal axes of the conventional cell."], "values": {"band_gap_eV": 1.39, "gap_type": "direct", "valence_top_at": "Γ", "conduction_bottom_at": "Γ", "least_direct_gap_eV": 1.39, "band_gap_with_spin_orbit_eV": 1.39}, "structure": {"cell": {"a": 9.591, "b": 12.799, "c": 15.792, "alpha": 81.33, "beta": 81.81, "gamma": 70.79}, "sites": [["Cs", "2i", 0.0179, 0.1354, 0.4597], ["Cs", "2i", 0.0368, 0.1495, 0.9099], ["Cs", "2i", 0.0816, 0.5172, 0.1914], ["Cs", "2i", 0.1, 0.168, 0.1848], ["Cs", "2i", 0.2404, 0.2758, 0.6441], ["Cs", "2i", 0.2532, 0.8331, 0.265], ["Cs", "2i", 0.2674, 0.8165, 0.885], ["Cs", "2i", 0.2892, 0.5449, 0.7551], ["Cs", "2i", 0.3531, 0.2649, 0.3257], ["Cs", "2i", 0.3878, 0.6662, 0.5178], ["Cs", "2i", 0.4256, 0.5996, 0.0852], ["Cs", "2i", 0.4584, 0.0156, 0.7985], ["In", "2i", 0.1385, 0.5257, 0.4375], ["In", "2i", 0.1679, 0.3958, 0.9874], ["In", "2i", 0.3621, 0.9891, 0.5734], ["In", "2i", 0.4199, 0.1459, 0.9906], ["P", "2i", 0.037, 0.5797, 0.588], ["P", "2i", 0.103, 0.613, 0.9618], ["P", "2i", 0.1523, 0.9892, 0.6806], ["P", "2i", 0.3061, 0.2837, 0.8573], ["P", "2i", 0.3041, 0.9788, 0.0396], ["P", "2i", 0.3499, 0.5448, 0.3398], ["P", "2i", 0.3643, 0.2956, 0.0994], ["P", "2i", 0.4053, 0.9521, 0.417]], "relaxed_in": "r²SCAN+rVV10", "starting_structure": "a calculated one from the Materials Project"}, "ground_state": {"method": "r²SCAN+rVV10", "program": "dft", "energy_above_hull_meV_per_atom": 0, "band_gap_eV": 1.08, "magnetic_order": "none"}, "notes_on_the_results": {"notes": ["The valence bands are as high at the zone-boundary point k = (0, 0, 0.5), to within 0.01 eV.", "Spin–orbit coupling doesn't change the gap in r²SCAN on this structure, and so is taken not to change HSE06's."]}, "run_times": {"this_property": ["HSE06 single point with band energies (48 atoms, 4 k-points, bands at 8 k-points): 2.4 min on 32 vCPUs (Intel Xeon).", "r²SCAN single point, 2 runs (48 atoms): 26 s (24 k-points) and 36 s (8 k-points) on 16 vCPUs.", "r²SCAN single point with band energies, 2 runs (48 atoms, 8 k-points): 72 s (bands at 29 k-points) and 3.1 min (bands at 60 k-points) on 16 vCPUs (Intel Xeon).", "r²SCAN+SOC single point with band energies (48 atoms, 8 k-points, with a search for the band edges over many further k-points): 3.9 min on 16 vCPUs (Intel Xeon).", "Together these used 3.8 vCPU-hours.", "Of these, the runs added for a study of the band edges with spin–orbit coupling (methods run: r²SCAN, r²SCAN+SOC) used 2.5 vCPU-hours.", "A calculation may also rest on runs that weren't added for it."]}}